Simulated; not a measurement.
{"formula": "ZnAl2O4", "space_group": "Fd-3m", "property": "the elastic constants, and the bulk, shear and Young's moduli", "method": {"name": "small strains, starting from the crystal as relaxed in r²SCAN", "program": "our DFT code", "run_in": "r²SCAN", "as_run": ["Our DFT code strained the relaxed crystal, in r²SCAN."], "in_general": "The cell is strained slightly along each independent direction, its atoms are relaxed, and the elastic constants are read from the stresses, in the ground state's own method and magnetic order. The moduli are Hill's means for a dense polycrystal at 0 K. They say how a perfect crystal gives at first, and nothing of when it yields or breaks. Our DFT code, VASP or ABINIT gives the forces and stresses, and our own scripts fit the constants to them. Outside our DFT code they also relax the atoms, and they correct VASP's stress for its cutoff."}, "notes": ["Our DFT code strained the relaxed crystal, in r²SCAN."], "values": {"bulk_modulus_in_GPa": 213, "shear_modulus_in_GPa": 110, "Young's_modulus_in_GPa": 281}, "structure": {"origin_choice": 2, "cell": {"a": 8.079}, "sites": [["Zn", "8a", 0.125, 0.125, 0.125], ["Al", "16d", 0.5, 0.5, 0.5], ["O", "32e", 0.2641, 0.2641, 0.2641]], "relaxed_in": "r²SCAN", "starting_structure": "a measured one from the Crystallography Open Database"}, "notes_on_the_results": {"notes": ["Elastic constants in GPa (atoms relaxed under strains of about 1%): C₁₁ = 306, C₁₂ = 166, C₄₄ = 149.", "A polycrystal, by Hill's mean: bulk modulus 213 GPa, shear modulus 110 GPa, Young's modulus 281 GPa, Poisson's ratio 0.28."]}, "run_times": {"this_calculation": ["Our DFT code, r²SCAN relaxation in a fixed cell for the elastic constants, 3 runs (14 atoms, 5×5×5 k-mesh): from 9 s (1 step) to 42 s (5 steps) on 4 vCPUs (AMD EPYC), summing to 92 s."]}}